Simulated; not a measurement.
{"formula": "CdHPO3", "space_group": "R-3", "property": "lattice thermal conductivity", "of": {"temperature_K": 600}, "method": {"name": "the phonons' Boltzmann equation with three-phonon, four-phonon and isotope scattering, and wave-like tunnelling between branches, on forces from r²SCAN", "program": "The DFT code, phono3py 4.13 and FourPhonon 1.3, with our own scripts for the force constants", "known_error": "In our test of r²SCAN near 300 K on 7 crystals with such strongly damped phonons, it was typically a factor of 1.4 from the measured value, and mostly too low. None of those was a metal or a magnet, or held hydrogen."}, "notes": ["The conductivity is a mean over directions, for the perfect lattice as it is at 0 K, whether or not that survives to this temperature.", "The force constants were fitted to the forces in 48 randomly displaced supercells, with Born charges found by perturbation theory with r²SCAN.", "The strongest bonds set the cubic forces' share, which says little of a loosely held atom.", "The carriers' medians are weighted by the heat that each mode carries, and that of the free path needn't be the product of the other two. These medians follow whichever modes still carry the heat, so more scattering can raise them.", "Branches are counted from the lowest at each wavevector.", "The phonons' mesh has 135 wavevectors, and a listed mode's share of the heat is that of all its equivalent wavevectors together. The modes nearest Γ also stand for the longer waves that the mesh misses, so their shares, and those of the lowest frequencies, depend on the mesh. The four-phonon rates are sampled at random, so the lifetime and share of a mode that is scattered mostly that way can be far off.", "Tunnelling between branches is in the conductivity, and is left out of the shares of the heat and of the medians.", "Hydrogen's zero-point motion is large, and its effect on the force constants is left out. In our test, r²SCAN gave LiH 1.5 times its measured conductivity, and NaH 3 times a pressed pellet's.", "Wavevectors q are in the reciprocal axes of the conventional cell. After ≡ comes the shortest equivalent one.", "The remaining notes are on the crystal's structure and ground state.", "The gap in r²SCAN is typically 20 to 30% too narrow, by our tests."], "caution": "Some of these results are doubtful; see the notes after them.", "values": {"conductivity_W_per_m_K": 1.2, "conductivity_by_axis_W_per_m_K": {"a": 1.2, "b": 1.2, "c": 1.3}, "isotopically_pure_conductivity_W_per_m_K": 1.2, "conductivity_in_100_nm_grains_W_per_m_K": 1.1, "conductivity_by_axis_within_one_100_nm_grain_W_per_m_K": {"a": 1.1, "b": 1.1, "c": 1.2}, "frequency_below_which_heat_is_carried_in_100_nm_grains_cm-1": {"50%": 42, "90%": 119}, "percent_of_heat_by_the_lowest_three_branches_in_100_nm_grains": 81, "lattice_thermal_diffusivity_mm2_per_s": 0.45, "isochoric_heat_capacity_MJ_per_m3_K": 2.72, "heat_carriers": {"median_free_path_nm": 11, "median_speed_km_per_s": 2.4, "median_lifetime_ps": 4.1, "percent_of_heat_capacity_that_carries_half_the_heat": 0.45}, "frequency_below_which_heat_is_carried_cm-1": {"50%": 39, "90%": 96}, "percent_of_heat_by_frequency_cm-1": {"0 to 25": 25, "25 to 50": 47, "50 to 75": 14, "75 to 100": 3, "100 to 125": 1, "125 to 150": 1, "150 to 175": 1, "175 to 200": 1, "200 to 225": 1, "225 to 250": 0, "over 250": 5}, "percent_of_heat_by_branch": {"1": 36, "2": 29, "3": 19, "4": 1, "5": 1, "6": 1, "7 to 108": 12}, "modes_that_carry_the_most_heat": [{"branch": 1, "at": "q = (1/3, 0, 0)", "equivalent_wavevectors": 6, "frequency_cm-1": 21, "speed_km_per_s": 2.6, "lifetime_ps": 12, "percent_of_heat": 9.6}, {"branch": 3, "at": "q = (1/3, 0, 0)", "equivalent_wavevectors": 6, "frequency_cm-1": 43, "speed_km_per_s": 4.1, "lifetime_ps": 4.1, "percent_of_heat": 7.8}, {"branch": 2, "at": "q = (1/3, 0, 0)", "equivalent_wavevectors": 6, "frequency_cm-1": 24, "speed_km_per_s": 2.9, "lifetime_ps": 7.0, "percent_of_heat": 6.7}, {"branch": 1, "at": "q = (1/3, 0, 1/5)", "equivalent_wavevectors": 6, "frequency_cm-1": 29, "speed_km_per_s": 2.5, "lifetime_ps": 9.3, "percent_of_heat": 5.2}, {"branch": 2, "at": "q = (0, 1/3, 1/5)", "equivalent_wavevectors": 6, "frequency_cm-1": 27, "speed_km_per_s": 2.0, "lifetime_ps": 12, "percent_of_heat": 4.8}, {"branch": 3, "at": "q = (0, 0, 1/5)", "equivalent_wavevectors": 2, "frequency_cm-1": 37, "speed_km_per_s": 4.4, "lifetime_ps": 6.5, "percent_of_heat": 4.3}, {"branch": 1, "at": "q = (0, 1/3, 1/5)", "equivalent_wavevectors": 6, "frequency_cm-1": 24, "speed_km_per_s": 2.0, "lifetime_ps": 8.9, "percent_of_heat": 3.4}, {"branch": 3, "at": "q = (1/3, 0, 1/5)", "equivalent_wavevectors": 6, "frequency_cm-1": 53, "speed_km_per_s": 3.6, "lifetime_ps": 2.8, "percent_of_heat": 3.4}], "heat_capacity_weighted_anharmonic_linewidth_percent_of_frequency": 7.6, "that_linewidth_without_four_phonon_scattering_percent": 4.6, "cubic_forces_at_classical_thermal_displacements_percent_of_harmonic": 21, "four_phonon_percent_of_heat_carrying_phonons_scattering": 23, "tunnelling_percent_of_conductivity": 44}, "structure": {"cell": {"a": 13.575, "c": 8.393}, "sites": [["Cd", "18f", 0.0488, 0.271, 0.0937], ["H", "18f", 0.022, 0.9092, 0.3839], ["P", "18f", 0.0218, 0.1876, 0.7133], ["O", "18f", 0.0123, 0.732, 0.3636], ["O", "18f", 0.0322, 0.8527, 0.1221], ["O", "18f", 0.0888, 0.8488, 0.7203]], "relaxed_in": "r²SCAN", "starting_structure": "a measured one from the Crystallography Open Database"}, "ground_state": {"method": "r²SCAN", "program": "dft", "energy_above_hull_meV_per_atom": 0, "magnetic_order": "none"}, "notes_on_the_results": {"notes": ["The conductivity would be 20% higher without four-phonon scattering, and unchanged in the relaxation-time approximation.", "Our own correction for the longest sound waves, which phono3py's mesh samples poorly, gives 13% of the conductivity.", "The grains' walls are taken to scatter every phonon. The conductivity in grains includes 0.53 W/(m K) of tunnelling, which was calculated again with the walls' scattering added to the modes' widths. The values by axis within one grain include tunnelling.", "Tunnelling isn't calculated again for the mean values without four-phonon scattering and with one isotope of each element, but is held at 0.53 W/(m K).", "By the fitted force constants, the lowest optical mode at Γ is 64 cm⁻¹, moving the atoms mostly perpendicular to c, with 83% of its kinetic energy on Cd and 13% on O; and the lowest mode of the waves that double the cell, at q = (0, 1/2, 1) ≡ (1/2, 1/2, 0), is 38 cm⁻¹, with 64% of its kinetic energy on Cd, 23% on O and 13% on P. Under 40 cm⁻¹ the fit can be off by tens of cm⁻¹, and can hide a weak instability. A mode can be low because its atoms are heavy, so these shares needn't show which atom is held most loosely.", "At 600 K its phonons are strongly damped. Heat then also shifts their frequencies, which is left out, and can change the value by a third or more.", "A separate calculation of its harmonic spectrum, by frozen waves, found no imaginary mode at its own wavevectors."]}, "run_times": {"this_property": ["Drawing of randomly displaced supercells: 4 s on 4 vCPUs (AMD EPYC).", "r²SCAN single point, 52 runs: from 8 s (108 atoms, 2 k-points) to 56 s (180 atoms, 2×2×2 k-mesh) on 16 vCPUs (AMD EPYC), summing to 18 min.", "r²SCAN DFPT permittivity and Born charges with their ground state (36 atoms, 3×3×3 k-mesh, further k-points of its own for the field's response): 23 s on 16 vCPUs (AMD EPYC).", "phono3py and FourPhonon, phonon Boltzmann transport with three-phonon scattering and randomly sampled four-phonon processes, after a fit of force constants to given forces (36 atoms, 135 three-phonon q-points): 7.0 min on 16 vCPUs (AMD EPYC).", "Together these used 6.7 vCPU-hours."]}}